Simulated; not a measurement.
{"formula": "Y2ScRhPd2Sn3", "space_group": "Amm2", "property": "electric field gradients and quadrupole couplings", "method": {"name": "r²SCAN", "program": "our DFT code", "known_error": "In our tests on 74 crystals, 83 quadrupole couplings of various elements lay typically 10% from the measured ones, and within 25% four times in five, though small ones can be far off."}, "notes": ["The gradients are for atoms at rest. Vzz is the tensor's principal value of largest size. A coupling is the size of eQVzz/h, for the isotope's tabulated quadrupole moment Q (Stone, IAEA, INDC(NDS)-0833, 2021). A site's number counts its element's sites in the structure's order.", "Spin–orbit coupling is left out, which can move the gradients at and beside Sn. In our tests it moved some heavy elements' by next to nothing, and Bi's in Bi₂Se₃ by over half.", "The gradient at Pd is what is left of large parts that cancel. In our repeats of gradients over 0.3 × 10²¹ V/m² that passed our other checks, our DFT code's and VASP's sizes differed by over a quarter at 3 of 36 sites of Pd and 12 of 55 of Pt."], "structure": {"cell": {"a": 3.727, "b": 13.151, "c": 7.597}, "sites": [["Y", "4d", 0, 0.1996, 0], ["Sc", "2a", 0, 0, 0.4054], ["Rh", "2a", 0, 0, 0.7955], ["Pd", "4e", 0.5, 0.1623, 0.3027], ["Sn", "2b", 0.5, 0, 0.0671], ["Sn", "4e", 0.5, 0.1294, 0.6653]], "relaxed_in": "r²SCAN", "starting_structure": "a calculated one from the Open Quantum Materials Database"}, "values": {"sites": {"Y": {"Vzz_1e21_V_per_m2": -0.84, "asymmetry": 0.44}, "Sc": {"Vzz_1e21_V_per_m2": 0.64, "asymmetry": 0.37, "Vzz_axis": "along a", "isotope": "45Sc", "quadrupole_coupling_size_MHz": 3.42, "highest_NQR_line_MHz": 0.723}, "Rh": {"Vzz_1e21_V_per_m2": 9.95, "asymmetry": 0.1}, "Pd": {"Vzz_1e21_V_per_m2": 13.8, "asymmetry": 0.14, "isotope": "105Pd", "quadrupole_coupling_size_MHz": 220, "highest_NQR_line_MHz": 65.6}, "Sn1": {"Vzz_1e21_V_per_m2": -9.29, "asymmetry": 0.5}, "Sn2": {"Vzz_1e21_V_per_m2": -4.4, "asymmetry": 0.73}}}, "ground_state": {"method": "r²SCAN", "program": "our DFT code", "energy_above_hull_meV_per_atom": 12, "magnetic_order": "none"}, "notes_on_the_results": {"notes": ["At Y, Rh, Pd, Sn1 and Sn2, a coarser mesh of k-points may change the gradient by up to a quarter, or by 0.04 × 10²¹ V/m² where it is small."]}, "run_times": {"this_property": ["Our DFT code, r²SCAN single point with electric field gradients, 2 runs (9 atoms): 21 s (1,092 k-points) and 39 s (2,176 k-points) on 16 vCPUs (AMD EPYC)."]}}